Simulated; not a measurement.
{"formula": "Cu2TeSe3", "space_group": "Cc", "property": "Seebeck coefficient against doping and temperature", "of": {"carriers": "electrons"}, "method": {"name": "Boltzmann equation at a constant relaxation time, on r²SCAN's bands with spin–orbit coupling", "program": "The DFT code and BoltzTraP2 26.3.1", "known_error": "In our tests on 18 doped crystals with gaps under 1 eV in r²SCAN, it missed 76 measured coefficients by 24 μV/K in the median, and nine in ten by under 100."}, "notes": ["BoltzTraP2 interpolated the bands from 439 k-points that symmetry leaves distinct, and misses further points near the edges by about 2 meV.", "The undoped values hang on the gap, and the coefficient above all on the assumption that electrons and holes have the same relaxation time. At 300 K they hold only for a perfect crystal, since a real one's defects can outnumber so few carriers.", "Each mass is that of one parabolic band with as many electrons and the same conductivity or Seebeck coefficient. Those are of the electrons alone, and count the undoped crystal's own among them.", "The values without an axis are for grains of all orientations side by side. In so low a symmetry the axes are the conductivity's principal ones, which are found anew at each doping and temperature.", "While one sign of carrier conducts, the coefficient depends on how the relaxation time changes with energy, and not on its length. The second set of values has scattering in proportion to the density of states, which in doped crystals missed measurements by more, nearly always falling short, and sometimes had the wrong sign.", "Doping only moves the Fermi level in the static crystal's bands, which is crude at 10²¹ per cm³. Phonon drag and polarons are left out, and whether the crystal can be so doped or so heated isn't calculated.", "The remaining notes are on the crystal's structure and ground state.", "r²SCAN puts Cu's and Ag's filled d levels too high, so such a compound's gap is typically 0.6 to 1.1 eV too narrow, and can close."], "caution": "Some of these results are doubtful; see the notes after them.", "structure": {"cell": {"a": 6.773, "b": 11.558, "c": 7.581, "beta": 109.39}, "sites": [["Cu", "4a", 0, 0.0588, 0], ["Cu", "4a", 0.0455, 0.2601, 0.5172], ["Te", "4a", 0.0082, 0.3677, 0.9713], ["Se", "4a", 0.3646, 0.0604, 0.0403], ["Se", "4a", 0.406, 0.3965, 0.1572], ["Se", "4a", 0.4131, 0.2849, 0.6814]], "relaxed_in": "r²SCAN", "starting_structure": "a calculated one from the Alexandria database"}, "values": {"net_doping_per_cm3": [1e+18, 1e+19, 1e+20, 1e+21], "seebeck_coefficient_microvolt_per_K": {"300 K": [-432, -243, -113, -52], "600 K": [-197, -363, -213, -94], "900 K": [-17, -105, -261, -129]}, "seebeck_coefficient_with_scattering_by_density_of_states_microvolt_per_K": {"300 K": [-360, -171, -24, 11], "600 K": [-330, -265, -93, 10], "900 K": [-188, -205, -153, -18]}, "seebeck_coefficient_by_axis_microvolt_per_K": {"best conducting": {"300 K": [-438, -250, -123, -54], "600 K": [-174, -371, -223, -89], "900 K": [-15, -102, -262, -120]}, "second": {"300 K": [-426, -237, -105, -49], "600 K": [-206, -354, -202, -97], "900 K": [5, -90, -255, -134]}, "third": {"300 K": [-432, -243, -106, -50], "600 K": [-233, -360, -210, -105], "900 K": [-62, -135, -268, -144]}}, "conductivity_over_relaxation_time_1e18_per_ohm_m_s": {"300 K": [0.047, 0.46, 3.9, 21], "600 K": [0.1, 0.35, 3.0, 18], "900 K": [0.72, 0.77, 2.2, 15]}, "conductivity_over_relaxation_time_by_axis_1e18_per_ohm_m_s": {"best conducting": {"300 K": [0.057, 0.56, 5.0, 32], "600 K": [0.14, 0.46, 4.0, 26], "900 K": [1.0, 1.1, 3.1, 21]}, "second": {"300 K": [0.056, 0.54, 4.3, 20], "600 K": [0.11, 0.38, 3.1, 17], "900 K": [0.75, 0.8, 2.3, 15]}, "third": {"300 K": [0.029, 0.28, 2.4, 11], "600 K": [0.059, 0.21, 1.7, 9.9], "900 K": [0.42, 0.45, 1.3, 9.0]}}, "undoped_seebeck_coefficient_microvolt_per_K": {"300 K": -217, "600 K": -70, "900 K": -6}, "undoped_seebeck_coefficient_with_scattering_by_density_of_states_microvolt_per_K": {"300 K": -594, "600 K": -307, "900 K": -185}, "undoped_seebeck_coefficient_by_axis_microvolt_per_K": {"best conducting": {"300 K": -85, "600 K": -39, "900 K": -4}, "second": {"300 K": -304, "600 K": -76, "900 K": 17}, "third": {"300 K": -367, "600 K": -132, "900 K": -53}}, "undoped_conductivity_over_relaxation_time_1e18_per_ohm_m_s": {"300 K": 0.00047, "600 K": 0.093, "900 K": 0.72}, "undoped_conductivity_over_relaxation_time_by_axis_1e18_per_ohm_m_s": {"best conducting": {"300 K": 0.00063, "600 K": 0.13, "900 K": 1.0}, "second": {"300 K": 0.00051, "600 K": 0.099, "900 K": 0.75}, "third": {"300 K": 0.00026, "600 K": 0.052, "900 K": 0.42}}, "undoped_carriers_of_each_sign_per_cm3": {"300 K": 6400000000000000.0, "600 K": 1.7e+18, "900 K": 1.8e+19}, "fermi_level_above_the_conduction_band_bottom_eV": {"300 K": [-0.06, 0.0, 0.1, 0.25], "600 K": [-0.16, -0.08, 0.05, 0.23], "900 K": [-0.17, -0.15, -0.02, 0.19]}, "conductivity_mass_in_electron_masses": {"300 K": [0.6, 0.61, 0.72, 1.4], "600 K": [0.83, 0.84, 0.95, 1.6], "900 K": [1.2, 1.2, 1.3, 1.9]}, "seebeck_mass_in_electron_masses": {"300 K": [0.62, 0.64, 0.9, 1.7], "600 K": [0.98, 0.99, 1.2, 1.7], "900 K": [1.3, 1.3, 1.4, 1.7]}, "highest_power_factor_over_relaxation_time_1e10_W_per_m_K2_s": {"300 K": 6.9, "600 K": 18, "900 K": 26}, "doping_at_that_power_factor_per_cm3": {"300 K": 5e+20, "600 K": 5e+20, "900 K": 6e+20}, "seebeck_coefficient_at_that_power_factor_microvolt_per_K": {"300 K": -74, "600 K": -131, "900 K": -157}, "with_a_coefficient_of_at_least_100_microvolt_per_K": {"highest_power_factor_over_relaxation_time_1e10_W_per_m_K2_s": {"300 K": 5.6}, "doping_at_that_power_factor_per_cm3": {"300 K": 2e+20}, "seebeck_coefficient_at_that_power_factor_microvolt_per_K": {"300 K": -101}}, "gap_of_these_bands_eV": 0.42}, "ground_state": {"method": "r²SCAN", "program": "dft", "energy_above_hull_meV_per_atom": 57, "magnetic_order": "none"}, "notes_on_the_results": {"notes": ["The undoped crystal's own electrons and holes change the coefficient by 10 μV/K or more up to 10¹⁹ per cm³ at 600 K and up to 10²⁰ at 900 K, and the second set's often at heavier doping and lower temperature too. Those values hang on the gap, and on giving electrons and holes the same relaxation time. r²SCAN usually makes a gap too narrow. HSE06 gives these bands a gap of 0.97 eV.", "The bands have a gap of 0.42 eV, against a gap of 0.52 eV without spin–orbit coupling.", "Within 0.3 eV of their bottom, the conduction bands have minima at a point near k = (0.25, 1, 0.3) (2 valleys, in one spin–orbit branch), at a point near k = (0.72, 0, −0.32) (2 valleys, in one spin–orbit branch, 0.10 eV higher), at the zone-boundary point k = (0, 1, 0) (one valley, in one spin–orbit branch, 0.18 eV higher), at a point near k = (0.56, 0, −0.62) (2 valleys, 0.19 eV higher) and further off at other points. Here k is in the reciprocal axes of the conventional cell. Valleys with a barrier of under 15 meV between them count as one. Where the coupling parts the spins, a valley that is named for a point may lie beside it.", "The highest power factor is sought among the dopings of 10¹⁷ to 10²¹ per cm³ that give the coefficient the carriers' own sign, and leave the Fermi level within 0.5 eV of the gap. At 300 K its coefficient is under 100 μV/K in size, so the carriers' own conduction of heat would leave a poor thermoelectric."]}, "run_times": {"this_property": ["r²SCAN+SOC single point with band energies, 4 runs (12 atoms, 84 k-points): from 1.8 min (bands at 55 k-points) to 5.4 min (bands at 123 k-points) on 16 vCPUs (Intel Xeon), summing to 13 min.", "BoltzTraP2, band interpolation and Boltzmann transport (12 atoms, 22 bands, 439 irreducible k-points): 8 s on 4 vCPUs (Intel Xeon).", "BoltzTraP2, band interpolation and search for valleys (12 atoms, 22 bands, 439 irreducible k-points): 4 s on 4 vCPUs (Intel Xeon).", "Together these used 3.4 vCPU-hours."]}}